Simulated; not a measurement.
{"formula": "CsTeF5", "space_group": "Pnma", "property": "phonon spectrum", "method": {"name": "harmonic phonons by finite displacements in r²SCAN", "program": "The DFT code for the forces and phonopy 4.13 for the interpolation, with our own scripts for the force constants and sums", "known_error": "In our tests of r²SCAN on insulators without moments, the highest optical frequency at Γ, without any longitudinal shift, was typically 1.3% from the measured one (91 crystals) and the entropy at 298 K 1.2% (62), with nine in ten within about 6 and 4%, but one soft polar mode was 30% too low."}, "notes": ["The force constants are from frozen waves at 8 distinct wavevectors, on a superlattice that is at least 13 Å across.", "The LO–TO splitting is from Born charges and ε∞ found by perturbation theory with r²SCAN.", "The optical frequencies at Γ are without the shift of the longitudinal modes.", "The sums over the modes are given whether or not the crystal survives to each temperature, and leave out anharmonicity and thermal expansion.", "An instability between the calculated wavevectors could be missed, as could a weak one to a uniform strain.", "The Debye temperature is that of a Debye spectrum with the same mean frequency, and can lie far from the usual one, which rests on the sound waves.", "The dispersion's lines are in the reciprocal axes of the conventional cell, and run from Γ up to the wave that doubles the primitive cell. A point with * is interpolated, which is least sure for the lowest branches, and can make a real mode imaginary. At ζ = 0 the longitudinal modes have their shift for that direction.", "Wavevectors q are in the reciprocal axes of the conventional cell.", "The values leave out spin–orbit coupling.", "The remaining notes are on the crystal's structure and ground state.", "The gap of a halide in r²SCAN is typically 25 to 35% too narrow, by our tests."], "values": {"has_imaginary_modes": false, "highest_frequency_cm-1": 619, "optical_frequencies_at_gamma_cm-1": [25, 32, 40, 40, 44, 45, 46, 46, 48, 50, 52, 54, 55, 60, 62, 62, 63, 63, 65, 69, 73, 74, 76, 80, 84, 86, 87, 90, 92, 103, 107, 110, 111, 154, 154, 159, 159, 161, 163, 163, 163, 202, 202, 214, 216, 232, 237, 240, 247, 267, 279, 286, 292, 329, 329, 331, 331, 332, 334, 334, 337, 421, 430, 446, 453, 458, 458, 459, 464, 465, 468, 471, 477, 497, 497, 504, 516, 597, 597, 616, 616], "highest_longitudinal_frequency_at_gamma_cm-1": 619, "frequencies_at_zone_boundary_cm-1": {"q = (1/2, 0, 0)": [17, 17, 25, 25, 28, 28, 38, 38, 44, 44, 45, 45, 53, 53, 54, 54, 61, 61, 64, 64, 69, 69, 74, 74, 76, 76, 82, 82, 88, 88, 88, 88, 108, 108, 108, 108, 154, 154, 159, 159, 161, 161, 163, 163, 202, 202, 215, 215, 234, 234, 244, 244, 282, 282, 295, 295, 329, 329, 330, 330, 333, 333, 336, 336, 425, 425, 449, 449, 458, 458, 466, 466, 467, 467, 474, 474, 499, 499, 505, 505, 607, 607, 619, 619], "q = (0, 0, 1/2)": [23, 23, 26, 26, 37, 37, 43, 43, 44, 44, 50, 50, 51, 51, 53, 53, 61, 61, 66, 66, 68, 68, 72, 72, 73, 73, 81, 81, 88, 88, 92, 92, 107, 107, 108, 108, 154, 154, 162, 162, 164, 164, 164, 164, 202, 202, 215, 215, 234, 234, 239, 239, 272, 272, 289, 289, 330, 330, 333, 333, 333, 333, 337, 337, 428, 428, 450, 450, 459, 459, 465, 465, 473, 473, 486, 486, 505, 505, 525, 525, 597, 597, 616, 616], "q = (0, 1/2, 0)": [23, 23, 25, 25, 30, 30, 38, 38, 47, 47, 51, 51, 54, 54, 55, 55, 57, 57, 62, 62, 68, 68, 68, 68, 78, 78, 79, 79, 93, 93, 96, 96, 105, 105, 107, 107, 154, 154, 155, 155, 168, 168, 168, 168, 206, 206, 208, 208, 239, 239, 239, 239, 274, 274, 277, 277, 332, 332, 332, 332, 336, 336, 337, 337, 445, 445, 451, 451, 456, 456, 459, 459, 475, 475, 496, 496, 496, 496, 517, 517, 597, 597, 614, 614], "q = (1/2, 0, 1/2)": [24, 24, 29, 29, 32, 32, 36, 36, 50, 50, 51, 51, 51, 51, 54, 54, 62, 62, 64, 64, 66, 66, 70, 70, 80, 80, 81, 81, 88, 88, 89, 89, 107, 107, 108, 108, 154, 154, 162, 162, 164, 164, 164, 164, 202, 202, 215, 215, 236, 236, 238, 238, 274, 274, 288, 288, 330, 330, 333, 333, 333, 333, 337, 337, 428, 428, 452, 452, 457, 457, 468, 468, 472, 472, 493, 493, 499, 499, 506, 506, 610, 610, 611, 611], "q = (1/2, 1/2, 0)": [27, 27, 27, 27, 32, 32, 32, 32, 49, 49, 49, 49, 54, 54, 54, 54, 60, 60, 60, 60, 68, 68, 68, 68, 79, 79, 79, 79, 94, 94, 94, 94, 106, 106, 106, 106, 155, 155, 155, 155, 168, 168, 168, 168, 207, 207, 207, 207, 239, 239, 239, 239, 275, 275, 275, 275, 332, 332, 332, 332, 336, 336, 336, 336, 449, 449, 449, 449, 459, 459, 459, 459, 486, 486, 486, 486, 500, 500, 500, 500, 608, 608, 608, 608], "q = (0, 1/2, 1/2)": [30, 30, 33, 33, 38, 38, 40, 40, 44, 44, 49, 49, 49, 49, 54, 54, 60, 60, 65, 65, 68, 68, 70, 70, 75, 75, 79, 79, 94, 94, 94, 94, 104, 104, 105, 105, 156, 156, 158, 158, 168, 168, 170, 170, 206, 206, 209, 209, 235, 235, 236, 236, 273, 273, 278, 278, 329, 329, 332, 332, 336, 336, 339, 339, 437, 437, 452, 452, 455, 455, 458, 458, 479, 479, 489, 489, 509, 509, 515, 515, 597, 597, 614, 614], "q = (1/2, 1/2, 1/2)": [32, 32, 32, 32, 39, 39, 39, 39, 48, 48, 48, 48, 50, 50, 50, 50, 62, 62, 62, 62, 68, 68, 68, 68, 77, 77, 77, 77, 94, 94, 94, 94, 104, 104, 104, 104, 157, 157, 157, 157, 169, 169, 169, 169, 208, 208, 208, 208, 235, 235, 235, 235, 276, 276, 276, 276, 330, 330, 330, 330, 338, 338, 338, 338, 442, 442, 442, 442, 459, 459, 459, 459, 491, 491, 491, 491, 502, 502, 502, 502, 607, 607, 607, 607]}, "dispersion_cm-1": {"(ζ, 0, 0)": {"ζ = 0": [0, 0, 0, 27, 32, 40, 40, 44, 45, 46, 47, 48, 50, 52, 54, 55, 60, 62, 63, 63, 64, 65, 73, 74, 76, 80, 82, 84, 86, 87, 90, 92, 103, 107, 110, 111, 153, 154, 159, 159, 161, 163, 163, 163, 202, 202, 214, 216, 232, 237, 240, 247, 279, 286, 292, 297, 329, 329, 331, 331, 332, 334, 334, 337, 421, 430, 446, 453, 458, 458, 459, 464, 468, 469, 471, 477, 497, 497, 504, 516, 597, 616, 616, 619], "ζ = 1/4*": [9, 13, 14, 24, 34, 36, 38, 42, 44, 45, 45, 46, 52, 53, 54, 54, 60, 62, 63, 65, 66, 67, 72, 74, 75, 80, 80, 84, 87, 87, 90, 91, 104, 107, 109, 110, 153, 154, 159, 159, 161, 162, 163, 163, 202, 202, 214, 216, 233, 236, 242, 246, 280, 285, 293, 296, 329, 329, 330, 331, 332, 334, 335, 337, 422, 428, 447, 451, 458, 458, 461, 465, 468, 468, 472, 476, 497, 498, 503, 512, 600, 612, 618, 619], "ζ = 1/2": [17, 17, 25, 25, 28, 28, 38, 38, 44, 44, 45, 45, 53, 53, 54, 54, 61, 61, 64, 64, 69, 69, 74, 74, 76, 76, 82, 82, 88, 88, 88, 88, 108, 108, 108, 108, 154, 154, 159, 159, 161, 161, 163, 163, 202, 202, 215, 215, 234, 234, 244, 244, 282, 282, 295, 295, 329, 329, 330, 330, 333, 333, 336, 336, 425, 425, 449, 449, 458, 458, 466, 466, 467, 467, 474, 474, 499, 499, 505, 505, 607, 607, 619, 619]}, "(0, ζ, 0)": {"ζ = 0": [0, 0, 0, 25, 32, 40, 40, 44, 45, 46, 47, 48, 50, 52, 55, 55, 60, 62, 62, 63, 63, 69, 73, 74, 76, 80, 83, 84, 86, 90, 90, 92, 103, 107, 110, 111, 153, 154, 159, 159, 161, 163, 163, 167, 202, 202, 214, 216, 232, 237, 240, 247, 267, 279, 286, 292, 329, 331, 331, 332, 334, 334, 334, 337, 430, 446, 453, 458, 458, 459, 464, 464, 465, 471, 477, 497, 497, 504, 515, 530, 597, 597, 616, 616], "ζ = 1/4*": [17, 20, 24, 27, 30, 31, 33, 40, 44, 46, 46, 48, 51, 53, 57, 60, 60, 60, 61, 65, 67, 68, 70, 72, 76, 79, 81, 81, 90, 91, 92, 93, 104, 108, 108, 108, 153, 154, 157, 158, 163, 165, 167, 168, 202, 204, 212, 213, 234, 237, 240, 245, 269, 278, 280, 285, 330, 331, 333, 333, 334, 336, 336, 337, 437, 448, 450, 456, 456, 458, 459, 462, 469, 473, 489, 496, 497, 500, 514, 526, 597, 597, 615, 615], "ζ = 1/2": [23, 23, 25, 25, 30, 30, 38, 38, 47, 47, 51, 51, 54, 54, 55, 55, 57, 57, 62, 62, 68, 68, 68, 68, 78, 78, 79, 79, 93, 93, 96, 96, 105, 105, 107, 107, 154, 154, 155, 155, 168, 168, 168, 168, 206, 206, 208, 208, 239, 239, 239, 239, 274, 274, 277, 277, 332, 332, 332, 332, 336, 336, 337, 337, 445, 445, 451, 451, 456, 456, 459, 459, 475, 475, 496, 496, 496, 496, 517, 517, 597, 597, 614, 614]}, "(0, 0, ζ)": {"ζ = 0": [0, 0, 0, 25, 32, 40, 40, 45, 46, 47, 48, 48, 50, 52, 54, 55, 60, 62, 62, 63, 63, 65, 69, 74, 76, 80, 81, 84, 87, 90, 92, 94, 103, 107, 110, 111, 154, 157, 159, 159, 161, 163, 163, 163, 202, 202, 214, 216, 232, 237, 240, 247, 267, 279, 292, 292, 329, 331, 331, 332, 334, 334, 334, 337, 421, 430, 446, 458, 458, 459, 464, 465, 468, 471, 477, 497, 497, 504, 515, 536, 597, 597, 616, 617], "ζ = 1/4*": [12, 13, 24, 32, 34, 37, 38, 41, 43, 46, 48, 50, 51, 52, 54, 58, 60, 60, 61, 65, 65, 67, 70, 73, 75, 78, 80, 83, 87, 89, 91, 93, 104, 107, 109, 110, 154, 155, 161, 161, 162, 163, 164, 164, 202, 202, 214, 216, 233, 237, 238, 244, 268, 277, 290, 291, 329, 331, 332, 333, 334, 334, 335, 337, 424, 430, 447, 453, 458, 459, 464, 467, 471, 475, 476, 493, 501, 506, 517, 533, 597, 597, 616, 617], "ζ = 1/2": [23, 23, 26, 26, 37, 37, 43, 43, 44, 44, 50, 50, 51, 51, 53, 53, 61, 61, 66, 66, 68, 68, 72, 72, 73, 73, 81, 81, 88, 88, 92, 92, 107, 107, 108, 108, 154, 154, 162, 162, 164, 164, 164, 164, 202, 202, 215, 215, 234, 234, 239, 239, 272, 272, 289, 289, 330, 330, 333, 333, 333, 333, 337, 337, 428, 428, 450, 450, 459, 459, 465, 465, 473, 473, 486, 486, 505, 505, 525, 525, 597, 597, 616, 616]}}, "density_of_states": {"bin_width_cm-1": 40, "percent_of_modes": [8, 24, 11, 4, 6, 9, 4, 2, 10, 0, 2, 10, 7, 0, 1, 4]}, "mean_frequency_cm-1": 228, "mean_frequency_by_element_cm-1": {"Cs": 55, "Te": 185, "F": 271}, "debye_temperature_of_the_mean_frequency_K": 437, "widest_gap_cm-1": 82, "branch_groups": [{"branches": 32, "range_cm-1": [0, 96], "kinetic_energy_percent": {"F": 42, "Cs": 36, "Te": 21}}, {"branches": 4, "range_cm-1": [103, 111], "kinetic_energy_percent": {"F": 78, "Te": 14}}, {"branches": 8, "range_cm-1": [153, 171], "kinetic_energy_percent": {"F": 93}}, {"branches": 4, "range_cm-1": [202, 216], "kinetic_energy_percent": {"F": 99}}, {"branches": 4, "range_cm-1": [232, 247], "kinetic_energy_percent": {"F": 99}}, {"branches": 4, "range_cm-1": [267, 297], "kinetic_energy_percent": {"F": 77, "Te": 23}}, {"branches": 8, "range_cm-1": [329, 339], "kinetic_energy_percent": {"F": 93}}, {"branches": 16, "range_cm-1": [421, 536], "kinetic_energy_percent": {"F": 88, "Te": 12}}, {"branches": 4, "range_cm-1": [597, 619], "kinetic_energy_percent": {"F": 86, "Te": 14}}], "zero_point_energy_meV_per_atom": 42.3, "vibrational_free_energy_meV_per_atom": {"50 K": 41, "100 K": 35, "200 K": 14, "298 K": -17, "600 K": -152, "1000 K": -388}, "vibrational_entropy_J_per_K_mol_atoms": {"50 K": 7.0, "100 K": 14.7, "200 K": 26.0, "298 K": 34.2, "600 K": 50.3, "1000 K": 62.8}, "isochoric_heat_capacity_J_per_K_mol_atoms": {"50 K": 8.8, "100 K": 13.6, "200 K": 19.2, "298 K": 21.7, "600 K": 24.0, "1000 K": 24.6}, "isochoric_specific_heat_at_298_K_J_per_g_K": 0.427, "mean_on_site_force_constant_N_per_m": {"Cs": 28, "Te": 509, "F": 115}, "rms_displacement_along_one_axis_at_298_K_Å": {"Cs": 0.188, "Te": 0.16, "F": 0.211}, "rms_displacement_along_one_axis_at_0_K_Å": {"Cs": 0.053, "Te": 0.045, "F": 0.079}, "rms_displacement_by_axis_at_298_K_Å": {"Cs": {"a": 0.198, "b": 0.186, "c": 0.178}, "Te": {"a": 0.171, "b": 0.152, "c": 0.157}, "F": {"a": 0.221, "b": 0.204, "c": 0.207}}}, "structure": {"cell": {"a": 10.187, "b": 6.659, "c": 8.269}, "sites": [["Cs", "4c", 0.1693, 0.25, 0.1344], ["Te", "4c", 0.069, 0.25, 0.6381], ["F", "4c", 0.2496, 0.25, 0.6937], ["F", "8d", 0.0702, 0.0382, 0.8071], ["F", "8d", 0.136, 0.0468, 0.4809]], "relaxed_in": "r²SCAN", "starting_structure": "a calculated one from the Materials Project"}, "ground_state": {"method": "r²SCAN", "program": "dft", "energy_above_hull_meV_per_atom": 0, "magnetic_order": "none"}, "notes_on_the_results": {"notes": ["The zone's boundary is listed only where a wave doubles the cell. The softest mode there has 41% of its kinetic energy on Cs, 35% on Te and 24% on F, and moves the atoms mostly along c."]}, "run_times": {"this_property": ["r²SCAN single point (28 atoms, 32 k-points): 30 s on 4 vCPUs (AMD EPYC).", "r²SCAN single point, 26 runs: from 9 s (28 atoms, 32 k-points) to 35 s (56 atoms, 16 k-points) on 16 vCPUs (AMD EPYC), summing to 9.4 min.", "r²SCAN single point, 82 runs: from 13 s (28 atoms, 32 k-points) to 35 s (56 atoms, 16 k-points) on 16 vCPUs (AMD EPYC), summing to 33 min.", "r²SCAN DFPT permittivity and Born charges with their ground state (28 atoms, 24 k-points, further k-points of its own for the field's response): 24 s on 16 vCPUs (AMD EPYC).", "phonopy, phonon spectrum and thermal properties from given force constants (28 atoms): 4 s on 4 vCPUs (AMD EPYC).", "phonopy, phonon density of states from given force constants (28 atoms): 3 s on 4 vCPUs (AMD EPYC).", "phonopy, phonon dispersion from given force constants (28 atoms): 2 s on 4 vCPUs (AMD EPYC).", "Together these used 11 vCPU-hours."]}}